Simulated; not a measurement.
{"formula": "Ti4NiZn3", "space_group": "P4/mmm", "property": "electric field gradients and quadrupole couplings", "method": {"name": "r²SCAN", "program": "our DFT code", "known_error": "In our tests on 74 crystals, none a known magnet or with a U, 83 quadrupole couplings lay typically 10% from the measured ones, but small ones can be far off, and in four salts with nearly degenerate d orbitals Fe's Mössbauer splittings were mostly 1.6 to 3 times too large."}, "notes": ["The gradients are for atoms at rest. Vzz is the tensor's principal value of largest size. A coupling is the size of eQVzz/h, for the isotope's tabulated quadrupole moment Q (Stone, IAEA, INDC(NDS)-0833, 2021). A site's number counts its element's sites in the structure's order.", "The gradient at Ni is less sure than the known error says. In our repeats of gradients over 0.3 × 10²¹ V/m² that passed our other checks, our DFT code's and VASP's sizes differed by over a quarter at 17 of 48 sites of Ni and 12 of 44 of Ir, against 4% of all others.", "The gradients are those of the magnetic state, whose order, uneven filling of the orbitals or slight distortion can give a site a gradient or an asymmetry that the structure's symmetry forbids. Where it makes a site's atoms differ, the largest is given. An NQR line leaves out the hyperfine field of that order, which would split it.", "The remaining notes are on the crystal's structure and ground state.", "r²SCAN can give a metal moments that are too large, or that the real one lacks, and can choose the wrong order."], "caution": "Some of these results are doubtful; see the notes after them.", "structure": {"cell": {"a": 3.066, "c": 12.722}, "sites": [["Ti", "2g", 0, 0, 0.1121], ["Ti", "2g", 0, 0, 0.3696], ["Ni", "1c", 0.5, 0.5, 0], ["Zn", "1d", 0.5, 0.5, 0.5], ["Zn", "2h", 0.5, 0.5, 0.2401]], "relaxed_in": "r²SCAN", "starting_structure": "a calculated one from the Alexandria database"}, "values": {"sites": {"Ti1": {"Vzz_1e21_V_per_m2": -0.02}, "Ti2": {"Vzz_1e21_V_per_m2": -0.1, "asymmetry": 0.0, "isotope": "49Ti", "quadrupole_coupling_size_MHz": 0.586, "highest_NQR_line_MHz": 0.126}, "Ni": {"Vzz_1e21_V_per_m2": 0.02}, "Zn1": {"Vzz_1e21_V_per_m2": -1.41, "asymmetry": 0.0, "Vzz_axis": "along c", "isotope": "67Zn", "quadrupole_coupling_size_MHz": 4.15, "highest_NQR_line_MHz": 1.25}, "Zn2": {"Vzz_1e21_V_per_m2": -0.41, "asymmetry": 0.0, "Vzz_axis": "along c", "isotope": "67Zn", "quadrupole_coupling_size_MHz": 1.2, "highest_NQR_line_MHz": 0.359}}}, "ground_state": {"method": "r²SCAN", "program": "our DFT code", "energy_above_hull_meV_per_atom": 38, "magnetic_order": "antiferromagnetic"}, "notes_on_the_results": {"notes": ["At Ti1, Ti2 and Ni, a coarser mesh of k-points may change the gradient by up to a quarter, or by 0.04 × 10²¹ V/m² where it is small.", "At Ti1 the asymmetry comes out as 0.00, and 49Ti's coupling and highest NQR line as 0.116 and 0.025 MHz. Only Vzz is given as a value, and it shows only that the gradient is near zero, since in a metal so small a one may be mostly the k-mesh's noise.", "At Ni the asymmetry comes out as 0.00, and 61Ni's coupling and highest NQR line as 0.079 and 0.04 MHz. Only Vzz is given as a value, and it shows only that the gradient is near zero, since in a metal so small a one may be mostly the k-mesh's noise."]}, "run_times": {"this_property": ["Our DFT code, r²SCAN single point with electric field gradients, 2 runs (16 atoms, spin-polarised): 35 s (392 k-points) and 44 s (900 k-points) on 16 vCPUs (AMD EPYC)."]}}